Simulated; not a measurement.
{"formula": "Rb3Cd2NiF9", "space_group": "P-3m1", "property": "effective masses", "method": {"name": "r²SCAN+U without spin–orbit coupling or phonons, as the bare bands' conductivity masses, averaged over each edge's carriers at 300 K", "program": "The DFT code and BoltzTraP2 26.3.1"}, "notes": ["A carrier's mass is the harmonic mean over directions.", "The distance to the next band is the least at one k-point, among the states within 0.1 eV of the edge.", "The masses are averaged over magnetic domains.", "The moments are held in their order, which a real crystal may have lost at 300 K. Another order, even of nearly the same energy, can halve or double a heavy mass.", "These masses can depend strongly on the U, and with the same U two codes differed by a quarter in one of our tests. Real carriers in such a crystal may hop as small polarons, which are left out.", "The remaining notes are on the crystal's structure and ground state.", "In our tests on five chlorides and bromides, the gap in r²SCAN with a U was up to 1.5 eV too narrow. We have tested no fluoride, whose gap may be several eV too narrow.", "r²SCAN+U can choose the wrong magnetic order, or give one to a crystal that really has none."], "caution": "Some of these results are doubtful; see the notes after them.", "values": {"electron_mass_mₑ": 0.48, "electron_masses_by_direction_mₑ": {"in the ab plane": 0.48, "along c": 0.49}, "electron_density_of_states_mass_mₑ": 0.48, "effective_density_of_conduction_states_at_300_K_per_cm3": 8.3e+18, "distance_to_the_next_conduction_band_of_its_spin_eV": 0.88, "hole_mass_mₑ": 3.2, "hole_masses_by_direction_mₑ": {"in the ab plane": 2.3, "along c": 16}, "hole_density_of_states_mass_mₑ": 8.4, "effective_density_of_valence_states_at_300_K_per_cm3": 6.1e+20, "distance_to_the_next_valence_band_of_its_spin_eV": 0.07}, "structure": {"cell": {"a": 6.066, "c": 7.448}, "sites": [["Rb", "1a", 0, 0, 0], ["Rb", "2d", "1/3", "2/3", 0.333], ["Cd", "2d", "1/3", "2/3", 0.8203], ["Ni", "1b", 0, 0, 0.5], ["F", "3e", 0.5, 0, 0], ["F", "6i", 0.1576, 0.8424, 0.655]], "relaxed_in": "r²SCAN+U (U = 2.4 eV on Ni)", "starting_structure": "a calculated one from the Alexandria database"}, "ground_state": {"method": "r²SCAN+U", "program": "dft", "energy_above_hull_meV_per_atom": 0, "magnetic_order": "antiferromagnetic"}, "notes_on_the_results": {"notes": ["The magnetic cell is twice as large as the crystal's primitive cell. That folds the bands, so the next band can be the same one, brought from another wavevector."], "on_the_method": {"known_error": "We have no test on magnets or on bands as narrow as its holes', whose masses depend strongly on the functional and the U, and whose real carriers often hop as small polarons."}}, "run_times": {"this_property": ["r²SCAN+U single point with band energies, 7 runs (30 atoms, 72 k-points, spin-polarised): from 20 s (bands at 8 k-points) to 3.6 min (bands at 320 k-points) on 16 vCPUs, summing to 12 min.", "BoltzTraP2, band interpolation and Boltzmann transport (30 atoms, 12 bands, 538 irreducible k-points): 20 s on 4 vCPUs (Intel Xeon).", "Together these used 3.3 vCPU-hours."]}}